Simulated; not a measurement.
{"formula": "C20H10O18Sm2", "space_group": "P-1", "property": "relaxed structure and formation energy", "method": {"name": "r²SCAN+rVV10", "program": "our DFT code", "known_error": "On molecular and organic crystals with hydrogen in our tests, none with a Hubbard U, it put 14 formation energies 0.1 eV per atom below their measured enthalpies, and made volumes 5% too small, on average. Its competing phases and elements may have used any of our builds. Put on one zero, their energies agreed within 0.13 meV per atom in nine of ten, but about one magnetic run in fifty ended in another state."}, "notes": ["The hull is built from a list of measured and predicted phases of these elements, in the same method. Most of those were relaxed by a learned potential and then loosely by DFT, which in a few left the potential's cell as it was.", "The formation energy leaves out zero-point energy, which matters with so much hydrogen.", "An organic compound can lie far above the hull and still keep, since its bonds change only over high barriers.", "The groups are judged by their atoms' distances, and leave out bonds to metals.", "A label such as H1 counts that element's sites, in the structure's order.", "Our list of phases has no other structure of this formula, so none was compared.", "Sm is calculated as trivalent, with its 4f electrons held in the core, so their moment and levels are left out. Its PAW file is pslibrary's, regenerated with an added f projector that was set by agreement with VASP.", "Holding 4f in the core leaves false steps in formation energy from one lanthanide to the next. In our tests against measurement, and relative to La₂O₃, the sesquioxides in plain r²SCAN are bound too weakly by 0.4 eV for each Pr, 0.25 for Nd and 0.1 for Sm, and too strongly by up to 0.1 for Tb to Er and 0.2 for Tm. Gd's and Lu's, with 4f in the valence, are 0.15 and 0.2 too weak on that scale. The steps are smaller in alloys. The energy above the hull mostly cancels these steps. A frozen 4f shell overstates the lanthanides' contraction. In our r²SCAN tests against measured cells, insulators' volumes were typically 2% too large with Pr or Nd and 1 to 2% too small with Dy to Tm, against 0.5% too large with Y, La or Lu. Sm's empty 4f level may really lie below the conduction band, and narrow the gap.", "The gap in r²SCAN+rVV10 is usually too narrow, unless a real 4f level lies inside it."], "structure": {"cell": {"a": 6.302, "b": 9.28, "c": 9.369, "alpha": 88.14, "beta": 73.75, "gamma": 76.63}, "sites": [["Sm", "2i", 0.1504, 0.0593, 0.2806], ["H", "2i", 0.0217, 0.4228, 0.2598], ["H", "2i", 0.1776, 0.0734, 0.8136], ["H", "2i", 0.3185, 0.0088, 0.6559], ["H", "2i", 0.2079, 0.5637, 0.3651], ["H", "2i", 0.3084, 0.3413, 0.9], ["C", "2i", 0.1599, 0.6257, 0.8532], ["C", "2i", 0.3101, 0.2733, 0.4137], ["C", "2i", 0.332, 0.5638, 0.9322], ["C", "2i", 0.3358, 0.5359, 0.4247], ["C", "2i", 0.3454, 0.7981, 0.413], ["C", "2i", 0.3917, 0.4104, 0.9457], ["C", "2i", 0.3918, 0.8235, 0.9803], ["C", "2i", 0.4075, 0.3892, 0.4604], ["C", "2i", 0.4271, 0.6463, 0.4632], ["C", "2i", 0.4405, 0.656, 0.9877], ["O", "2i", 0.0816, 0.5259, 0.8003], ["O", "2i", 0.0988, 0.7598, 0.8369], ["O", "2i", 0.1452, 0.3133, 0.357], ["O", "2i", 0.153, 0.8756, 0.486], ["O", "2i", 0.1648, 0.0448, 0.7189], ["O", "2i", 0.2172, 0.8983, 0.0704], ["O", "2i", 0.3904, 0.1384, 0.4285], ["O", "2i", 0.4546, 0.8407, 0.293], ["O", "2i", 0.4612, 0.1243, 0.1116]], "relaxed_in": "r²SCAN+rVV10", "before_relaxation": {"source": "a measured one from the Crystallography Open Database", "space_group": "P-1", "cell": {"a": 6.322, "b": 9.263, "c": 9.442, "alpha": 88.32, "beta": 73.96, "gamma": 76.63}, "sites": [["Sm", "2i", 0.1524, 0.0596, 0.2807], ["H", "2i", 0.0035, 0.4281, 0.254], ["H", "2i", 0.194, 0.05, 0.798], ["H", "2i", 0.2136, 0.0713, 0.6396], ["H", "2i", 0.2212, 0.5618, 0.3798], ["H", "2i", 0.3184, 0.3514, 0.9087], ["C", "2i", 0.1608, 0.6284, 0.8542], ["C", "2i", 0.3029, 0.275, 0.4152], ["C", "2i", 0.3331, 0.5659, 0.9312], ["C", "2i", 0.3337, 0.5366, 0.4281], ["C", "2i", 0.341, 0.8013, 0.4172], ["C", "2i", 0.3927, 0.4108, 0.9456], ["C", "2i", 0.3958, 0.8252, 0.9797], ["C", "2i", 0.4039, 0.3899, 0.4614], ["C", "2i", 0.4272, 0.6474, 0.465], ["C", "2i", 0.4426, 0.656, 0.9874], ["O", "2i", 0.0841, 0.5271, 0.8027], ["O", "2i", 0.0976, 0.762, 0.838], ["O", "2i", 0.1463, 0.315, 0.3544], ["O", "2i", 0.1497, 0.8752, 0.4879], ["O", "2i", 0.1518, 0.0503, 0.7234], ["O", "2i", 0.2312, 0.9023, 0.0688], ["O", "2i", 0.3764, 0.1391, 0.4355], ["O", "2i", 0.4505, 0.8448, 0.2988], ["O", "2i", 0.4592, 0.1254, 0.1173]]}}, "values": {"formation_energy_eV_per_atom": -1.044, "energy_above_hull_meV_per_atom": 132, "band_gap_eV": 2.81, "gap_is_direct": false, "least_direct_gap_eV": 2.84, "density_g_per_cm3": 2.72, "volume_Å3_per_atom": 10.23, "magnetic_order_without_4f_moments": "none", "covalent_groups_of_non_metals_per_formula_unit": {"C10H4O8": 1, "H2O": 2, "C10H2O8": 1}, "dimensions_of_bonding": 3, "is_polar": false, "nearest_neighbours_Å": {"H–O": 0.96, "H–C": 1.08, "C–O": 1.23, "C–C": 1.39, "Sm–O": 2.34}, "neighbours": {"Sm": "9 O at 2.34 to 2.55 Å", "H1": "1 O at 1.01 Å, facing 1 O at 1.56 Å (O–H···O 166°)", "H2": "1 O at 0.96 Å, facing 1 O at 2.81 Å (O–H···O 111°, beyond van der Waals contact)", "H3": "1 O at 0.97 Å, facing 1 O at 1.99 Å (O–H···O 156°)", "H4 and H5": "1 C at 1.08 Å", "C1, C2, C5 and C7": "2 O at 1.23 to 1.31 Å (121 to 125° apart) and 1 C at 1.48 to 1.52 Å", "C3, C8, C9 and C10": "3 C at 1.39 to 1.52 Å", "C4 and C6": "1 H at 1.08 Å and 2 C at 1.39 to 1.40 Å (C–C–C 121 to 122°)", "O1": "1 H at 1.01 Å and 1 C at 1.31 Å", "O2, O3, O6, O7, O8 and O9": "1 C at 1.23 to 1.27 Å and 1 Sm at 2.34 to 2.55 Å", "O4": "1 C at 1.27 Å and 2 Sm at 2.45 and 2.53 Å", "O5": "2 H at 0.96 and 0.97 Å (107° apart) and 1 Sm at 2.40 Å"}, "lowest_mixture_of_other_formulas": [{"formula": "H2O", "space_group": "R-3", "share_of_atoms": 0.3, "formation_energy_eV_per_atom": -1.067, "structure_is_from": "the Materials Project"}, {"formula": "C", "share_of_atoms": 0.3}, {"formula": "Sm2(CO3)3", "space_group": "I2_13", "share_of_atoms": 0.28, "formation_energy_eV_per_atom": -2.465, "structure_is_by_analogy": true}, {"formula": "CO2", "space_group": "Pa-3", "share_of_atoms": 0.12, "formation_energy_eV_per_atom": -1.384, "structure_is_from": "the Materials Project"}], "energy_above_that_mixture_meV_per_atom": 132}, "measured": ["Measured at an unlisted temperature: a = 6.322 Å, b = 9.263 Å, c = 9.442 Å, α = 88.32°, β = 73.96° and γ = 76.63° (Acta Crystallographica E, 2005; COD 2207432). The relaxed volume is 1.0% smaller. In the measured cell, the relaxed fractional coordinates put every atom but H within 0.11 Å of its measured place, and every H within 0.82 Å. A measured place of H is often rough, above all where it was found with X-rays, which hardly see H and put it too near the atom that it is bonded to."], "notes_on_the_results": {"notes": ["DFT reaches this structure both by itself and after a learned potential has taken the relaxation's first steps. No distortion of lower symmetry was looked for, except any that an order of spins or orbitals brings, so the crystal may be unstable against one.", "Through its 9 O, Sm shares an edge with 1 Sm. That count leaves out C.", "The formation energy is relative to rhombohedral Sm, H₂ molecules, graphite and O₂ molecules.", "No moments survive from a start with parallel spins.", "The band gap is indirect, from Γ to the zone-boundary point k = (0.5, 0, 0). The least direct gap lies at the zone-boundary point k = (0.5, 0, 0). Here k is in the reciprocal axes of the conventional cell."]}, "run_times": {"relaxation_and_ground_state": ["The learned potential PET-OMat, first guess at the structure, which DFT may not use (50 atoms): 37 s on 4 vCPUs (AMD EPYC).", "Our DFT code, r²SCAN+rVV10 single point, 3 runs (50 atoms): from 15 s (24 k-points, spin-polarised) to 20 s (90 k-points) on 16 vCPUs (AMD EPYC), summing to 50 s.", "Our DFT code, r²SCAN+rVV10 relaxation, 3 runs (50 atoms): from 26 s (18 k-points, 9 steps) to 92 s (24 k-points, 16 steps) on 16 vCPUs, summing to 2.7 min.", "Our DFT code, r²SCAN+rVV10 single point with band energies, 2 runs (50 atoms, 24 k-points): 14 s (bands at 15 k-points) and 25 s (bands at 91 k-points) on 16 vCPUs (AMD EPYC).", "Together these used 69 vCPU-minutes."]}}